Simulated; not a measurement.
{"material": "amorphous Si₂₂Se₇₈", "family": "infrared chalcogenide glasses", "design": {"base": "Se", "second": "Si", "second_percent": 22, "third": null, "third_percent": 0, "fourth": null, "fourth_percent": 0}, "nominal_atomic_percent": {"Se": 78.0, "Si": 22.0}, "method": "One cell of this glass, which learned potentials quenched from the melt and DFT then relaxed. One cell's values scatter about the glass's. The melts were cooled under a load, which was chosen to bring six trial glasses near their measured densities. So fast a quench leaves more disorder than a real glass has, and the composition may really crystallise or unmix. VASP then calculated the cells in r²SCAN+rVV10 at one k-point, without spin. A cell counts as relaxed if no force is over 0.15 eV/Å. A learned potential proposes how the ions follow a strain or a field, and directions in which it slides are pinned. That can leave one cell's modulus a fifth too high. The moduli are Voigt's averages, an upper bound. Neighbours are counted within 0.4 Å of the sum of their covalent radii but not across four-membered rings, and their means are over the atoms. The mean bond length averages each kind of bond's median. The formation energy is from the elements' crystals and molecules, whose runs had their own cutoff and k-meshes, with no correction. The electrons' responses are plain r²SCAN's. The spectrum is of independent electrons on a finer mesh, with the empty bands raised by HSE06's shift. Tauc's line is fitted where α is 100,000 to 400,000 per cm. The index is at 1550 nm, from that spectrum alone. The index leaves out the defects' absorption, below the Tauc gap or under 0.25 eV in r²SCAN. A nearly gapless cell's index can be a fifth from the others'.", "check_against_measurements": {"summary": "Against measurements on chalcogenide films and glasses, this method's mean error, and its root-mean-square error in a change, were: density 3% low and 4% (32 cases, and 1 with no value); Young's modulus 14% low and 20% (32 cases); index 7% high and 11% (18 cases); dielectric constant κ 4% high and 24% (8 cases, and 2 with no value); Tauc gap 22% low and 29% (27 cases). Over amorphous materials of all sorts, they were 1% high and 2% for 50 bond lengths, and 1% high and 13% for 53 coordination numbers. Between like materials the Tauc gap did no better than predicting no change. There were too few cases to judge dielectric constant κ. No formation energy or thermal conductivity was compared.", "properties": {"density": {"bar": "met", "least_change_taken_as_resolved": "10%"}, "Young's modulus": {"bar": "missed, with an error in a change of 20%, against a bar of 13% and 44% for predicting no change", "least_change_taken_as_resolved": "22%"}, "refractive index": {"bar": "missed, with an error in a change of 11%, against a bar of 3.5% and 22% for predicting no change", "least_change_taken_as_resolved": "13%"}, "mean bond length": {"bar": "missed, with an error in a change of 2.7% among films, against a bar of 2% and 22% for predicting no change", "least_change_taken_as_resolved": "4%"}, "mean coordination number": {"bar": "missed, with an error in a change of 13% (15% among films), against a bar of 10% and 69% for predicting no change", "least_change_taken_as_resolved": "17%"}}, "failed": {"Tauc gap, between like materials": "an error in a change of 29%, against a bar of 9% and 24% for predicting no change"}}, "atoms_in_the_cell": {"Se": 78, "Si": 22}, "density_g_per_cm3": 3.627, "youngs_modulus_gpa": 9.697, "mean_coordination": 2.44, "mean_bond_length_angstrom": 2.308, "formation_energy_ev_per_atom": -0.249, "static_dielectric_constant": 6.004, "refractive_index": 2.218, "bulk_modulus_gpa": 8.644, "shear_modulus_gpa": 3.693, "electronic_dielectric_constant": 5.019, "hse06_gap_between_levels_at_gamma_ev": 2.167, "failures": [], "structure_from_the_learned_potential": {"cubic_cell_side_angstrom": 14.568, "positions_angstrom": {"Se": [[4.292, 4.895, 7.228], [1.071, 0.44, 3.27], [9.118, 11.403, 8.818], [3.507, 5.436, 5.065], [11.838, 9.603, 13.048], [14.353, 7.003, 9.762], [6.13, 0.028, 13.487], [4.021, 11.415, 13.607], [6.685, 11.933, 2.047], [7.897, 11.638, 12.911], [13.388, 10.376, 11.561], [3.834, 7.478, 1.481], [8.038, 7.795, 8.534], [6.846, 1.203, 8.355], [14.255, 2.276, 14.539], [12.245, 5.727, 14.392], [12.725, 14.536, 11.851], [10.433, 1.565, 7.675], [2.16, 10.161, 10.528], [2.549, 0.71, 12.532], [8.084, 14.447, 5.101], [0.374, 13.093, 0.073], [8.443, 4.264, 9.076], [14.291, 0.242, 8.31], [12.398, 3.26, 4.739], [4.739, 12.562, 3.209], [9.822, 0.033, 14.456], [8.299, 9.588, 10.043], [2.368, 4.33, 8.502], [11.095, 9.705, 5.652], [9.939, 8.452, 4.059], [4.617, 9.174, 5.225], [5.553, 12.642, 6.785], [0.025, 3.303, 11.062], [6.304, 5.044, 9.806], [10.69, 11.942, 5.011], [9.05, 0.187, 11.034], [1.359, 8.434, 4.216], [7.9, 3.37, 5.439], [12.26, 6.301, 3.253], [13.037, 3.538, 9.282], [5.134, 12.54, 10.479], [1.55, 13.464, 11.367], [10.275, 3.274, 2.09], [4.662, 1.381, 5.092], [11.341, 11.705, 14.106], [0.95, 5.172, 1.867], [6.124, 6.591, 13.109], [14.019, 11.378, 3.138], [4.442, 3.922, 0.161], [11.659, 1.26, 5.65], [2.488, 7.984, 7.771], [9.034, 6.696, 1.144], [2.27, 6.467, 13.078], [7.68, 8.968, 4.416], [1.58, 0.987, 7.12], [11.181, 3.005, 12.583], [10.945, 6.541, 10.939], [10.444, 10.971, 1.578], [2.695, 0.892, 1.605], [12.992, 11.28, 8.211], [3.45, 0.742, 8.578], [7.358, 5.524, 2.333], [13.152, 13.248, 6.957], [0.036, 8.41, 0.855], [0.938, 9.586, 12.452], [11.24, 5.961, 7.505], [3.547, 11.712, 7.579], [0.052, 3.742, 5.398], [12.18, 14.261, 2.527], [2.013, 11.877, 5.822], [3.027, 11.185, 2.346], [5.506, 3.36, 11.208], [6.894, 9.625, 2.291], [8.07, 3.362, 13.774], [14.372, 5.966, 6.172], [6.752, 1.767, 2.111], [11.239, 11.91, 9.671]], "Si": [[10.695, 0.8, 12.465], [6.825, 1.666, 4.384], [10.881, 5.429, 1.625], [1.11, 6.197, 8.07], [5.787, 12.488, 12.668], [1.772, 6.943, 0.688], [11.84, 12.066, 3.039], [12.485, 5.749, 9.417], [3.212, 11.929, 11.526], [2.776, 10.224, 4.401], [2.99, 7.611, 5.581], [8.385, 1.508, 6.692], [9.618, 6.227, 9.1], [4.211, 6.154, 14.228], [6.088, 4.303, 13.212], [8.075, 3.529, 1.485], [13.666, 6.411, 1.47], [8.233, 13.906, 12.993], [14.308, 13.452, 2.218], [13.271, 2.105, 12.481], [1.264, 0.61, 14.422], [5.131, 0.323, 7.097]]}}, "structure_relaxed_by_dft": {"cubic_cell_side_angstrom": 14.585, "positions_angstrom": {"Se": [[4.327, 4.978, 7.265], [1.078, 0.492, 3.227], [9.184, 11.48, 8.752], [3.483, 5.432, 5.1], [11.829, 9.617, 12.988], [14.355, 6.981, 9.854], [6.115, 0.094, 13.442], [3.996, 11.516, 13.666], [6.626, 11.918, 2.088], [7.863, 11.697, 12.949], [13.458, 10.417, 11.595], [3.882, 7.402, 1.522], [8.075, 7.861, 8.507], [6.871, 1.222, 8.36], [14.365, 2.32, 14.507], [12.266, 5.744, 14.425], [12.762, 14.523, 11.921], [10.451, 1.48, 7.697], [2.246, 10.014, 10.63], [2.489, 0.655, 12.457], [8.079, 14.453, 5.094], [0.34, 13.109, 0.065], [8.431, 4.347, 8.944], [14.299, 0.19, 8.333], [12.401, 3.275, 4.821], [4.692, 12.515, 3.258], [9.823, 0.053, 14.501], [8.335, 9.69, 9.979], [2.439, 4.375, 8.586], [11.102, 9.745, 5.662], [9.925, 8.465, 4.092], [4.552, 9.168, 5.218], [5.571, 12.701, 6.746], [0.058, 3.191, 10.958], [6.343, 5.098, 9.819], [10.644, 11.969, 5.022], [9.103, 0.197, 11.068], [1.279, 8.437, 4.248], [7.954, 3.356, 5.429], [12.269, 6.295, 3.279], [13.024, 3.524, 9.262], [5.089, 12.536, 10.483], [1.503, 13.392, 11.359], [10.285, 3.264, 2.104], [4.675, 1.444, 5.088], [11.297, 11.668, 14.106], [0.945, 5.192, 1.904], [6.102, 6.551, 13.084], [14.031, 11.425, 3.191], [4.426, 3.856, 0.089], [11.711, 1.228, 5.686], [2.42, 8.015, 7.782], [9.053, 6.665, 1.101], [2.268, 6.499, 13.127], [7.647, 8.922, 4.441], [1.507, 1.218, 7.309], [11.249, 3.008, 12.609], [10.93, 6.566, 10.945], [10.478, 10.984, 1.62], [2.74, 0.823, 1.574], [13.041, 11.258, 8.18], [3.488, 0.812, 8.589], [7.36, 5.523, 2.291], [13.251, 13.209, 6.898], [0.044, 8.431, 0.896], [0.947, 9.547, 12.526], [11.283, 5.969, 7.512], [3.566, 11.793, 7.567], [0.055, 3.728, 5.417], [12.211, 14.315, 2.546], [2.036, 11.944, 5.802], [2.949, 11.195, 2.343], [5.583, 3.338, 11.151], [6.916, 9.609, 2.319], [8.094, 3.346, 13.764], [14.427, 5.933, 6.242], [6.749, 1.781, 2.1], [11.303, 11.963, 9.624]], "Si": [[10.737, 0.798, 12.516], [6.844, 1.676, 4.374], [10.894, 5.418, 1.638], [1.118, 6.194, 8.155], [5.758, 12.55, 12.67], [1.786, 6.96, 0.728], [11.852, 12.111, 3.075], [12.495, 5.743, 9.451], [3.192, 11.879, 11.558], [2.713, 10.229, 4.402], [2.924, 7.606, 5.592], [8.413, 1.484, 6.695], [9.64, 6.287, 9.076], [4.211, 6.108, 14.248], [6.099, 4.261, 13.19], [8.091, 3.525, 1.461], [13.679, 6.426, 1.497], [8.235, 13.962, 13.024], [14.33, 13.492, 2.224], [13.332, 2.09, 12.478], [1.28, 0.585, 14.413], [5.144, 0.367, 7.089]]}}, "run_times": ["melt and quench on a learned NEP in LAMMPS, and an anneal on PET-MAD-S 1.6, 6 runs (100 atoms): 1,118 to 1,559 s each on 4 vCPUs (AMD EPYC).", "r²SCAN+rVV10 relaxation in VASP, 6 runs (100 atoms): 556 to 1,895 s each on 16 vCPUs (AMD EPYC).", "r²SCAN response to a field in VASP, 4 runs (100 atoms): 991 to 2,544 s each on 16 vCPUs (AMD EPYC, Intel Xeon).", "r²SCAN+rVV10 force constants in VASP, 4 runs (100 atoms): 548 to 1,164 s each on 16 vCPUs (AMD EPYC, Intel Xeon).", "r²SCAN+rVV10 elastic constants in VASP, 6 runs (100 atoms): 873 to 1,424 s each on 16 vCPUs (AMD EPYC).", "HSE06 levels in VASP, 4 runs (100 atoms): 132 to 187 s each on 16 vCPUs (AMD EPYC, Intel Xeon).", "r²SCAN optical spectrum in VASP, 4 runs (100 atoms): 387 to 1,063 s each on 16 vCPUs (AMD EPYC, Intel Xeon)."]}